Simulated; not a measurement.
{"formula": "Lu2Ge2O7", "space_group": "C2/m", "property": "spin–orbit splittings at the band edges", "method": {"name": "r²SCAN with spin–orbit coupling", "program": "dft", "known_error": "In our tests on 11 semiconductors with no atom heavier than tellurium, r²SCAN's split-off energies were typically 5% under the measured ones (in Carrier and Wei, arXiv:cond-mat/0403409), while its gaps are usually too narrow, and its spin splittings have had only one test against measurement (Sakano et al., arXiv:1205.3005)."}, "notes": ["The bands, and so the gap, were made self-consistent with spin–orbit coupling, with no atom moved.", "The crystal has an inversion, which with time reversal keeps every level twofold, so no band's spins are split.", "r²SCAN puts lutetium's filled 4f level too high, so it may form the valence top here or mix into it, where a real crystal's doesn't.", "Coordinates of k are in the reciprocal axes of the conventional cell.", "The remaining notes are on the crystal's structure and ground state.", "The gap in r²SCAN is typically 20 to 30% too narrow, by our tests."], "structure": {"cell": {"a": 6.862, "b": 8.99, "c": 4.953, "beta": 102.37}, "sites": [["Lu", "4g", 0, 0.3071, 0], ["Ge", "4i", 0.231, 0, 0.4084], ["O", "2c", 0, 0, 0.5], ["O", "4i", 0.4023, 0, 0.7252], ["O", "8j", 0.2398, 0.1606, 0.211]], "relaxed_in": "r²SCAN", "starting_structure": "a calculated one from the Alexandria database"}, "values": {"r²SCAN_gap_without_the_coupling_eV": 4.5, "r²SCAN_gap_with_the_coupling_eV": 4.41, "valence_top_at": "near k = (0, 0.33, 0)", "conduction_bottom_at": "Γ", "valence_spin_splitting_meV": 0, "valence_spin_splitting_coefficient_α_eV_Å": 0, "conduction_spin_splitting_meV": 0, "conduction_spin_splitting_coefficient_α_eV_Å": 0}, "ground_state": {"method": "r²SCAN", "program": "dft", "energy_above_hull_meV_per_atom": 28, "magnetic_order": "none"}, "notes_on_the_results": {"notes": ["Without the coupling, neither edge is a threefold level that lies clear of the other bands, so no split-off energy is given.", "The remaining notes are on the crystal's structure and ground state.", "The crystal lies 28 meV per atom above another structure of this formula, one built by analogy with a form of Ho₂Ge₂O₇, in space group Fd-3m.", "Another structure of this formula, a measured one (COD 1563634) in space group P4_12_12, lies 9 meV per atom below the crystal."]}, "run_times": {"this_property": ["r²SCAN+SOC single point with band energies (11 atoms, 75 k-points, with a search for the band edges over many further k-points): 11 s on 16 vCPUs (AMD EPYC)."]}}